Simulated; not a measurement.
{"formula": "ScI3", "space_group": "R-3", "property": "point defect", "of": {"defect": "I vacancy"}, "method": {"name": "DD-RSH-CAM supercell at one k-point, with the atoms held where r²SCAN+rVV10 left them after a search in PBEsol, and corrected for its size", "program": "VASP 6.6.1, with our DFT code for the band gap and the permittivities, and pydefect 0.10.1 for the correction", "known_error": "Seven anion vacancies' levels were 0.2 eV from measured ones on average."}, "notes": ["Charges from +1 to −1 were calculated, in a supercell of 48 atoms whose images lie 12.9 Å apart. There, at one mean-value k-point, away from Γ, VASP relaxed seven defect structures with PBEsol, and then, with r²SCAN+rVV10, the best at each charge that the defect held. A relaxation stops, often at its first step in the second functional, once it is predicted to gain under 4 meV more in the first or 8 meV in the second, and that gain is counted. One that runs out of steps may have up to 50 meV left. The size correction (after Kumagai and Oba) uses a static permittivity of 5.0 to 10.1 by axis.", "VASP then ran DD-RSH-CAM on four of the defect's structures and on the perfect cell, with the atoms held. Those are the states that were stable in r²SCAN or might become so, and the hybrid hasn't tested any other charge. The valence-band top is the perfect cell's highest level, moved by r²SCAN's step from its k-point to the true top, and the gap of 4.0 eV is DD-RSH-CAM's by our DFT code. These values leave out spin–orbit coupling, which narrows the ground state's gap by 0.35 eV. DD-RSH-CAM's share of exact exchange falls from 100% at short range to 20% at long range, which is the inverse of the crystal's electronic permittivity, and is half way between at 0.4 Å.", "Each charge's spin was chosen at a k-point that splits degenerate levels, and in PBEsol unless another came close there, so a higher one may be the true one.", "The remaining notes are on the crystal's structure and ground state.", "The gap of a halide in r²SCAN+rVV10 is typically 25 to 35% too narrow, by our tests.", "With spin–orbit coupling a gap in r²SCAN+rVV10 is usually too narrow, so it needn't be nearer the real one than the gap without."], "caution": "Some of these results are doubtful; see the notes after them.", "values": {"host_band_gap_eV": 3.98, "stable_charges": [1, 0, -1], "transition_levels": [{"charges": "+1/0", "above_valence_band_eV": 3.08, "below_conduction_band_eV": 0.89}, {"charges": "0/-1", "above_valence_band_eV": 3.27, "below_conduction_band_eV": 0.71}]}, "structure": {"cell": {"a": 7.173, "c": 20.402}, "sites": [["Sc", "6c", 0, 0, 0.1664], ["I", "18f", 0.0007, 0.3459, 0.4182]], "relaxed_in": "r²SCAN+rVV10", "starting_structure": "a calculated one from the Materials Cloud three-dimensional crystals database, as copied in the data set Massive Atomic Diversity"}, "ground_state": {"method": "r²SCAN+rVV10", "program": "our DFT code", "energy_above_hull_meV_per_atom": 0, "magnetic_order": "none"}, "notes_on_the_results": {"notes": ["As the Fermi level rises through the gap, the defect's charge goes from +1 to 0, then −1. (+1/0) lies 3.08 eV above the valence-band top and 0.89 eV below the conduction-band bottom. (0/−1) lies 3.27 eV above the valence-band top and 0.71 eV below the conduction-band bottom.", "Counting from the valence-band top, the study from r²SCAN+rVV10's energies, in HSE06's gap of 3.0 eV, has (+1/0) at 2.29 eV; (0/−1) unsettled at 2.64 eV. That puts (+1/0) 0.75 eV below HSE06's conduction-band bottom. That study's energy at a charge of 0 isn't plain r²SCAN's, whose self-interaction tends to spread a carrier. The trapped electron's energy is taken from its orbital, as calculated in the same structure without that carrier.", "At a charge of +1, its 2 nearest Sc (at first 2.88 Å away) move about 0.4 Å outwards. At a charge of 0, with one unpaired electron and 93% of the atoms' spin on two Sc, its 2 nearest Sc (at first 2.88 Å away) move about 0.4 Å outwards. At a charge of −1, with two unpaired electrons and 94% of the atoms' spin on four Sc, its 2 nearest Sc (at first 2.88 Å away) move about 0.45 Å outwards.", "With self-interaction taken out, the study in r²SCAN traps an electron 0.75 eV from the conduction-band bottom, at a charge of 0. Methods can differ by half an eV or more on such a carrier, even on one structure.", "The charge 0 is stable by only 0.09 eV, which is within this method's error, so it may not be stable at all."]}, "run_times": {"this_property": ["Our DFT code, r²SCAN DFPT permittivity and Born charges with their ground state (8 atoms, 4×4×4 k-mesh, further k-points of its own for the field's response): 17 s on 16 vCPUs (AMD EPYC).", "Our DFT code, RPA@r²SCAN dielectric matrix at one q-point with its ground state (8 atoms, 4 k-points, 1,264 empty bands, 150 eV screening cutoff): 42 s on 16 vCPUs (Intel Xeon).", "Our DFT code, DD-RSH-CAM single point (8 atoms, 50 k-points): 61 s on 16 vCPUs (Intel Xeon).", "Our DFT code, DD-RSH-CAM's screened stand-in single point with band energies (8 atoms, 50 k-points, bands at 3 k-points): 2.1 min on 16 vCPUs (Intel Xeon).", "Our DFT code, r²SCAN single point, 2 runs (8 atoms): 8 s (50 k-points) and 11 s (162 k-points) on 4 vCPUs (AMD EPYC).", "Our DFT code, r²SCAN single point with band energies, 3 runs (8 atoms, 50 k-points): from 12 s (bands at 19 k-points) to 16 s (bands at 41 k-points) on 4 vCPUs (AMD EPYC), summing to 41 s.", "Our DFT code, HSE06 single point with band energies (8 atoms, 50 k-points, bands at 3 k-points): 2.4 min on 16 vCPUs (Intel Xeon).", "Our DFT code, r²SCAN single point with band energies (8 atoms, 4×4×4 k-mesh, bands at 4 k-points): 8 s on 4 vCPUs (Intel Xeon).", "Our DFT code, r²SCAN DFPT Γ-point phonons, permittivity and Born charges with their ground state (8 atoms, 4×4×4 k-mesh, further k-points of its own for the field's response): 45 s on 16 vCPUs (Intel Xeon).", "pydefect, finite-size charge corrections, 12 runs: 2 to 4 s each on 4 vCPUs, summing to 30 s.", "Its runs, timed or not, include those on the perfect crystal, and the semilocal search for the defect's structures."]}}